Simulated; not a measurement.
{"fragment": "WOI4", "formula": "WOI4", "face": "tetragonal WSi₂(112)", "about": "Part of a network of reactions for the thermal atomic layer deposition of WSi2 on itself. The slab was cut from the crystal at rev-vdW-DF2's lattice (a = 3.226, c = 7.858 Å), and is 8.4 Å thick, with its lowest 57% of atoms held and Si outermost. In rev-vdW-DF2 it had the lowest surface energy of 19 endings of 9 low-index faces that aren't polar, each in its smallest cell, at chemical potentials midway between those of the film's equilibria with its two neighbouring solids. In rev-vdW-DF2's tests of this slab with Cl, CO and an adatom, a finer k-mesh than the energies' moved an energy of adsorption by up to 0.005 eV (0.3%), a wider cell (where the site was the same) by 0.04 eV (2.4%), and more held layers by 0.09 eV (5.5%), where the percentages are of those energies' mean size. Its outer atoms shift off their symmetric places, in patterns that lie within 0.02 eV a cell of one another. The film is taken to be this form of the crystal, though it may grow in another, or be amorphous.", "method": "Plane-wave PAW DFT. rev-vdW-DF2 made the structures and vibrations, from starts that learned potentials proposed, and r²SCAN+rVV10, optB88-vdW and RPBE are single points on those structures. optB88-vdW is close kin to rev-vdW-DF2, so their agreement shows little, and RPBE has no dispersion, so it binds large fragments too weakly. A star marks what is adsorbed. Each fragment is alone in its cell on a clean face, where a film that grows is crowded and rough. Energies are electronic, with no zero-point energy unless they say so. The slab is W24Si60, with its lowest 48 atoms held, in a cell of 1.24 nm² by 25 Å, with a dipole correction. Its k-mesh is 2×2 shifted for structures and 3×3 for energies, which are extrapolated from a Gaussian smearing of 0.2 eV. Each energy had a search for lower electronic states. rev-vdW-DF2's also tested for a magnet, and the other methods have spin only where it found one. Free molecules and solids were relaxed in rev-vdW-DF2 too, in cells and meshes of their own, and each method has one cutoff for them and the slab. Atoms count as bonded within 1.22 times the sum of their covalent radii plus 0.1 Å, and hollows of different stacking aren't told apart. Wavenumbers are with the slab held still, so by the reduced mass the stretch of a bond to one of its atoms is too low, by up to about half where that atom is much the lighter.", "search": "The learned potential PET-MAD relaxed 112 starts, which were made by docking it at random sites. It then tried 96 changes to the lowest. Another learned potential relaxed 144 more starts. DFT relaxed 5 of the proposed structures.", "known_errors": ["Against 9 binding energies of H, O and small molecules on Ru, Rh and Ir, derived from measurements, the mean absolute error was 0.33 eV (29% of the mean size) in rev-vdW-DF2, 0.49 (43%) in r²SCAN+rVV10, 0.33 (29%) in optB88-vdW and 0.29 (25%) in RPBE. In rev-vdW-DF2, all of them were too strong. RPBE's error is mostly that of NH₃ and two alkanes, which it binds too weakly or not at all. In rev-vdW-DF2, 7 differences between them of over 0.2 eV (0.61 on average) were 25% off, and 100% had the right sign. So rev-vdW-DF2 missed our pass mark (0.2 eV and 25%, with differences under 50% off and 85% right in sign). Trends between faces are barely tested. No measured case had a halogen, a precursor or a large ligand, or was on Mo or a compound.", "In all 26 whole reactions that were checked against tabulated enthalpies (of metal halides, carbonyls and RuO₄), all four methods put the way from the gaseous precursor to the film too far uphill, by a mean 1.6 to 1.9 eV a molecule (47% to 57% of the mean size). Their spread doesn't show this error, and how it's shared among the steps is unknown.", "A random 75 early fragments were searched again, about three times as hard and from another seed. In rev-vdW-DF2 that found a state over 0.1 eV lower (3% of a mean formation energy) in 6 of them, by at most 0.8 eV. The larger ones among them had had about 50 to 65 starts on PET-MAD, where later ones have 112."], "first_starts_that_became_something_else_on_PET-MAD": {"WOI3* + I*": 24, "WOI2* + 2 I*": 17, "WOI* + 3 I*": 4, "WO* + 4 I*": 1, "others": 1}, "adsorption_energy_eV": {"reaction": "WOI4(g) → WOI4*", "rev-vdW-DF2": -3.67, "r²SCAN+rVV10": -4.11, "optB88-vdW": -3.64, "RPBE": -1.88, "range": "2.23 eV, 67% of their mean size (0.47 eV without RPBE)", "signs": "agree"}, "formation_energy_eV": {"reaction": "W(solid) + 4 HI(g) + H2O(g) → WOI4* + 3 H2(g)", "rev-vdW-DF2": -4.82, "r²SCAN+rVV10": -5.14, "optB88-vdW": -5.17, "RPBE": -2.95, "range": "2.22 eV, 49% of their mean size (0.35 eV without RPBE)", "signs": "agree"}, "desorption": {"about": "Whole, by detailed balance with an ideal gas, assuming that every collision sticks with no barrier, on 15 sites a nm². It may react sooner. The adsorbate's atoms vibrate harmonically on a rigid slab, with imaginary modes and those under 50 cm⁻¹ raised to that, which understates the entropy of what is loosely bound.", "°C": [200, 300, 400], "rev-vdW-DF2_zero_point_change_on_adsorbing_eV": 0.01, "free_energy_of_adsorption_at_10_Pa_eV": {"rev-vdW-DF2": [-2.2, -1.91, -1.62], "r²SCAN+rVV10": [-2.64, -2.35, -2.06], "optB88-vdW": [-2.17, -1.88, -1.59], "RPBE": [-0.41, -0.12, 0.17]}, "log10_rate_constant_per_s": {"rev-vdW-DF2": [-20.0, -13.4, -8.7], "r²SCAN+rVV10": [-24.7, -17.2, -12.0], "optB88-vdW": [-19.6, -13.1, -8.5], "RPBE": [-0.9, 2.4, 4.7], "range": [23.8, 19.6, 16.7], "range_without_RPBE": [5.1, 4.1, 3.5]}}, "in_rev-vdW-DF2": {"bonded": "W to 2 Si and 1 W; I to 1 Si (×3); O to 1 Si", "bonds_to_the_slab_Å": {"W1–Si(s)": [2.48, 2.83], "W1–W(s)": [3.23], "I3–Si(s)": [2.66], "I4–Si(s)": [2.72], "I5–Si(s)": [2.58], "O6–Si(s)": [1.71]}, "own_bonds_Å": {"W1–I2": 2.83, "W1–I3": 3.03, "W1–I4": 2.79, "W1–I5": 2.87, "W1–O6": 1.89}, "bader_charge_e": -1.37, "bader_charges_e": {"W1": 1.18, "I2": -0.37, "I3": -0.36, "I4": -0.24, "I5": -0.31, "O6": -1.27}, "work_function_eV": {"clean": 4.63, "with_it": 5.05}, "d_band_centre_of_the_bonded_atoms_when_clean_eV": -0.31, "largest_move_of_a_slab_atom_Å": 0.66, "wavenumbers_cm-1": "28 35 40 45 62 76 77 86 93 109 115 117 127 143 157 207 544 590", "poses_and_their_eV_above_it_on_the_structures_mesh": [["W to 2 Si and 1 W; I to 1 Si (×3); O to 1 Si", 0.0], ["W to 2 Si and 1 W; I to 1 Si (×3); O to 1 Si", 0.13], ["W to 2 Si and 1 W; I to 1 Si (×3); O to 1 Si and 1 W", 0.4]], "structure_Å": "W1 0.00 0.00 1.76; I2 -0.08 0.17 4.59; I3 -0.19 -2.95 2.44; I4 2.68 -0.40 2.44; I5 -2.78 -0.23 2.44; O6 0.13 1.88 1.75; W(s) -1.29 0.32 -1.18; Si(s) 1.04 -0.61 -0.40; Si(s) 0.12 2.27 0.09; Si(s) 0.15 -4.05 0.04; Si(s) 3.54 -1.19 -0.02; Si(s) -3.13 -0.93 -0.01"}, "doubts": ["Some of these results are doubtful; see the notes after them."], "notes_on_the_results": {"doubts": ["It moves distant atoms of the slab by up to 0.44 Å, so its energy may include a change of the face itself.", "In DFT 2 of its 5 starts didn't stay whole, and the lowest of those became WOI3* + I*, so this minimum may be a high and short-lived one, whose energy is no guide to how strongly the face binds it."]}, "run_times": ["a search for a fragment's poses with the learned potential PET-MAD (90 atoms): 1,178 s on 16 vCPUs (Intel Xeon).", "relaxations with a learned potential, and not DFT (90 atoms): 20 s on one shared H100.", "rev-vdW-DF2 relaxation of a slab, 6 runs (84 to 90 atoms): 26 to 340 s each on 16 vCPUs (AMD EPYC, Intel Xeon).", "rev-vdW-DF2 single point on a slab, with a search for lower electronic states, 3 runs (84 to 90 atoms): 16 to 232 s each on 16 vCPUs (AMD EPYC).", "r²SCAN+rVV10 single point on a slab, with a search for lower electronic states, 2 runs (84 to 90 atoms): 82 to 98 s each on 16 vCPUs (AMD EPYC).", "optB88-vdW single point on a slab, with a search for lower electronic states, 2 runs (84 to 90 atoms): 29 to 37 s each on 16 vCPUs (AMD EPYC).", "RPBE single point on a slab, with a search for lower electronic states, 2 runs (84 to 90 atoms): 19 to 29 s each on 16 vCPUs (AMD EPYC).", "rev-vdW-DF2 force constants of an adsorbate by finite differences in the DFT code (90 atoms): 388 s on 16 vCPUs (AMD EPYC)."]}